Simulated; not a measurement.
{"formula": "KGdP4O12", "space_group": "C2/c", "property": "lattice thermal conductivity", "of": {"temperature_K": 600}, "method": {"name": "the phonons' Boltzmann equation with three-phonon, four-phonon and isotope scattering but none by spins, and wave-like tunnelling between branches, on forces from r²SCAN", "program": "The DFT code, phono3py 4.13 and FourPhonon 1.3, with our own scripts for the force constants", "known_error": "In our tests near 300 K, some in PBEsol, crystals that were too anharmonic for this method or had imaginary modes came out at 0.3 to 4 times the measured value."}, "notes": ["The forces are those of the ferromagnetic state that was calculated, at 0 K. Heat that the spins carry is left out, and so is their scattering of phonons. That scattering would lower the lattice's part, above all where the spins are disordered. In our test at 300 K, MnF₂, MnO and MnTe, and NiO and Fe₂O₃ with a U, came out at 0.7 to 1.4 times their measured conductivities, but Cr₂O₃ at 3.4 times.", "Wavevectors q are in the reciprocal axes of the conventional cell.", "The remaining notes are on the crystal's structure and ground state.", "The gap in r²SCAN is typically 20 to 30% too narrow, by our tests.", "r²SCAN can choose the wrong magnetic order, or give one to a crystal that really has none."], "caution": "Some of these results are doubtful; see the notes after them.", "values": {"conductivity_W_per_m_K": null}, "structure": {"cell": {"a": 7.847, "b": 12.37, "c": 10.522, "beta": 110.78}, "sites": [["K", "4e", 0, 0.1837, 0.25], ["Gd", "4e", 0, 0.8805, 0.25], ["P", "8f", 0.0422, 0.3285, 0.9991], ["P", "8f", 0.2179, 0.4771, 0.4399], ["O", "8f", 0.0588, 0.2429, 0.5983], ["O", "8f", 0.0688, 0.428, 0.9125], ["O", "8f", 0.0948, 0.3722, 0.4293], ["O", "8f", 0.1491, 0.0126, 0.4184], ["O", "8f", 0.2117, 0.2989, 0.1138], ["O", "8f", 0.2196, 0.0264, 0.6771]], "relaxed_in": "r²SCAN", "starting_structure": "a measured one from the Crystallography Open Database"}, "ground_state": {"method": "r²SCAN", "program": "dft", "energy_above_hull_meV_per_atom": 0, "magnetic_order": "ferromagnetic", "kind_of_order_is_decided_in_this_method": false}, "notes_on_the_results": {"notes": ["The conductivity isn't settled, since at 600 K the calculated widths of its phonons are on average 8.5% of their frequencies, and we trust this perturbation theory only up to 8%. The fitted force constants give no imaginary phonon.", "The solution itself came to 0.92 W/(m K), as a mean over directions. That and the figures below may be far off, and count as no values. In our tests, crystals that were too anharmonic mostly came out at 0.4 to 0.9 times their measured conductivities, but CuI at 4 times. The force constants were fitted to the forces in 70 randomly displaced supercells, with Born charges found by perturbation theory with PBEsol, on the crystal as relaxed in that.", "By direction, the solution came to 1.02 W/(m K) along a, 0.87 along b and 0.88 along c.", "The heat capacity is 2.66 MJ/(m³ K). In displacements as large as classical thermal motion's, the cubic forces are 18% of the harmonic ones. The strongest bonds set that figure, which says little of a loosely held atom. Over all the modes, most of which carry little heat, the phonons' widths are on average 8.5% of their frequencies. Four-phonon collisions make 32% of the scattering of those that carry the heat.", "Half of the heat is carried by phonons below 70 cm⁻¹, and nine tenths below 793, in a spectrum that reaches 1350 and whose widest gap runs from 808 to 911. Half is carried by free paths of over 1.4 nm, in modes that hold 2.0% of the heat capacity. Half is carried by phonons that are faster than 2.1 km/s, and half by those that live longer than 0.72 ps. These medians follow whichever modes still carry the heat, so more scattering can raise them.", "By frequency, in steps of 200 cm⁻¹ from zero, the shares of the heat are 69, 8, 11, 2, 0 and 5%, with 5% above 1200. By branch, counted from the lowest at each wavevector, the first 6 carry 4, 10, 12, 11, 12 and 4%, and the other 102 together 46%.", "These are the 8 modes with the largest shares of the heat on this mesh of 150 wavevectors, each with its number of equivalent wavevectors, its frequency, speed and lifetime, and their joint share: branch 4 at q = (0, 0, 1/5), ×2, 35 cm⁻¹, 4.9 km/s, 3.2 ps, 3.5%; branch 2 at q = (1/5, 0, 0), ×2, 29 cm⁻¹, 3.1 km/s, 5.7 ps, 3.4%; branch 1 at q = (1/5, 0, 0), ×2, 28 cm⁻¹, 3.1 km/s, 4.6 ps, 2.7%; branch 2 at q = (0, 1/3, 1/5), ×4, 28 cm⁻¹, 2.2 km/s, 4.8 ps, 2.5%; branch 5 at q = (1/5, 1/3, 0), ×4, 57 cm⁻¹, 4.0 km/s, 1.2 ps, 2.1%; branch 5 at q = (0, 1/3, 1/5), ×4, 56 cm⁻¹, 4.0 km/s, 1.2 ps, 2.0%; branch 2 at q = (1/5, 0, −1/5), ×2, 26 cm⁻¹, 2.4 km/s, 4.3 ps, 1.6%; branch 5 at q = (1/5, 0, −1/5), ×2, 44 cm⁻¹, 4.4 km/s, 1.2 ps, 1.4%. The modes nearest Γ also stand for the longer waves that the mesh misses, so their shares, and those of the lowest frequencies, depend on the mesh. The four-phonon rates are sampled at random, so the lifetime and share of a mode that is scattered mostly that way can be far off.", "It would be 27% higher without four-phonon scattering, the same with one isotope of each element, and the same by relaxation times, which treat every collision as resisting the flow. Tunnelling between modes gives 61% of it, or 0.56 W/(m K), which is left out of the shares of the heat above. Our own correction for the longest sound waves, which phono3py's mesh samples poorly, gives 4% of the conductivity. In grains of 100 nm, whose walls scatter every phonon, it is 0.90 W/(m K), or 98% as much. That includes 0.56 W/(m K) of tunnelling, which was calculated again with the walls' scattering added to the modes' widths. Of the heat in those grains, tunnelling aside, half is carried below 76 cm⁻¹ and nine tenths below 806, and the lowest three branches carry 25%. With tunnelling, the conductivity within such a grain is 1.01 W/(m K) along a, 0.86 along b and 0.86 along c. Tunnelling isn't calculated again for the mean values without four-phonon scattering and with one isotope of each element, but is held at 0.56 W/(m K).", "By the fitted force constants, the lowest optical mode at Γ is 18 cm⁻¹, with 70% of its kinetic energy on K and 19% on O; and the lowest mode of the waves that double the cell, at q = (0, 0, 1/2), is 25 cm⁻¹, with 67% of its kinetic energy on K and 17% on O. Under 40 cm⁻¹ the fit can be off by tens of cm⁻¹, and can hide a weak instability. A mode can be low because its atoms are heavy, so these shares needn't show which atom is held most loosely.", "At 600 K its phonons are strongly damped. Heat then also shifts their frequencies, which is left out, and can change the value by a third or more.", "In its harmonic spectrum, by frozen waves, a mode at Γ or on the zone's boundary is too soft, beside the calculation's noise, to be sure of its frequency or that it's real.", "The remaining notes are on the crystal's structure and ground state.", "The magnetic order is undecided, since the lowest states are too close to rank with confidence."]}, "run_times": {"this_property": ["Drawing of randomly displaced supercells: 4 s on 4 vCPUs (AMD EPYC).", "r²SCAN single point, 74 runs (spin-polarised): from 18 s (108 atoms, 2 k-points) to 2.0 min (180 atoms, 6 k-points) on 16 vCPUs (AMD EPYC), summing to 54 min.", "PBEsol single point (36 atoms, 24 k-points, spin-polarised): 27 s on 4 vCPUs (AMD EPYC).", "PBEsol single point (36 atoms, 100 k-points, spin-polarised): 23 s on 16 vCPUs (AMD EPYC).", "PBEsol relaxation (36 atoms, 24 k-points, spin-polarised, 9 steps): 27 s on 16 vCPUs (AMD EPYC).", "PBEsol single point with band energies, 3 runs (36 atoms, 100 k-points, spin-polarised): from 22 s (bands at 10 k-points) to 39 s (bands at 39 k-points) on 16 vCPUs (AMD EPYC), summing to 99 s.", "PBEsol DFPT permittivity and Born charges with their ground state (36 atoms, 3×3×3 k-mesh, further k-points of its own for the field's response, spin-polarised): 77 s on 16 vCPUs (AMD EPYC).", "phono3py and FourPhonon, phonon Boltzmann transport with three-phonon scattering and randomly sampled four-phonon processes, after a fit of force constants to given forces (36 atoms, 150 three-phonon q-points): 16 min on 16 vCPUs (AMD EPYC).", "Together these used 20 vCPU-hours."]}}